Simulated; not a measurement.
{"property": "binding of a point defect to a dislocation", "host": "ZnO", "host_structure": "wurtzite", "dislocation": "threading edge (a-type) dislocation", "burgers_vector": "1/3⟨11-20⟩, 3.24 Å long", "line": "[0001]", "glide_plane": "{1-100}", "form": "8 ring (rings as seen along the line)", "defect": "Ag in place of Zn", "series": ["Substitutes for Zn, and its vacancy, at the threading edge (a-type) dislocation (8 ring) in ZnO, by defect", "Ag in place of Zn at the dislocations of ZnO, by dislocation"], "definition": "The defect's energy in the perfect crystal less that at its best place found at the core, each over the same cell without it, so that a positive value means attraction. The defect is defined by the atoms added and removed, and may take any shape. The main value has the Fermi level at the middle of each method's own gap, and on each side the charge that HSE06 makes stable there, among those found. The cores' own bands keep their filling.", "cell": "A periodic cell of 680 atoms, 10.4 Å long along the line, has two straight dislocations of opposite sign. Each lies 18 Å from the nearest other, and the cell was strained to cancel its mean stress, except along the line. One dislocation takes the defect.", "method": "Plane-wave PAW DFT in our DFT code, at 0 K, with no vibrations or spin–orbit coupling. Every run has a cutoff of 330 eV (the middle of its fade, and below the program's default for many elements) and Gaussian smearing of 0.01 eV. r²SCAN relaxed the structures, at its own lattice. The values in HSE06 and a dielectric-dependent r²SCAN hybrid (23.0% exact exchange, which is 1/ε∞ in r²SCAN) are single points on those. Each supercell's energy follows our DFT code's search for lower electronic states, magnetic ones included. The reference is a perfect supercell of 672 atoms with the same length along the line. Forces are under 0.02 eV/Å, at the k-point (¼, ¼, ¼). Charged cells have Kumagai and Oba's correction, with r²SCAN's static permittivity (a mean of 9.1), and the two cells are aligned by the potential at the atoms farthest from the cores. A charge counts only where our own test finds its carriers bound to the defect, and not spread through the cell or along a core. A carrier that only a hybrid's own relaxation would trap is missed.", "search": "At the core the learned potential PET-MAD made 62 relaxations, from unlike sites and from random leaps. At each charge of the main search another learned potential relaxed 42 starts. DFT relaxed 19 structures: the lowest of those and some sites picked for their strain or bonding, and at other charges its own lowest and some with a bond opened. The perfect crystal was searched likewise, with 10 in DFT.", "known_errors": "This kind of calculation missed its small check against measurements. In Si, r²SCAN binds neutral O 44% and neutral B 90% more strongly than measured, and neutral Au 53% more weakly, though measurements average over sites. A weaker check of sites, mostly against images of nitride alloys, passed with 9 of 10: in eight cases in GaN, AlN and diamond (four from one experiment) r²SCAN puts the solute on the observed side of the core, as its size alone would, and in GaN it picks the dislocation that gathers more Al, but not the one that gathers more Mg. Binding energies in other hosts, and the charge levels, are unchecked. In 15 repeats, a cell with 1.8 times the atoms changed r²SCAN's binding by 0.025 eV (3%) on average, and by up to 0.08 eV (20%) for a charged dopant in GaAs. In 5, a longer line changed it by 0.016 eV (1%) on average. In 29 random cases, two searches from different seeds, one twice as wide and neither with exchanges of atoms, gave main values within 0.05 eV in 25. For a vacancy and an interstitial in SiC they differed by 0.6 and 0.7 eV (19 and 66%). In 6 cases the energy at some charge differed by over 0.1 eV, so the other charges and the levels are less sure. On 67 bindings in 14 semiconductors, r²SCAN in VASP differed by 0.024 eV (2%) on average, and at most by 0.18 eV (43%), for Cu in InP. That leaves out five in which VASP ended in another spin state, and those in which it gave no value. In 58 tests of r²SCAN, PBEsol and RPBE on small cells, these settings gave forces within 0.5% of those at 600 eV with the default cores.", "charge": {"at_the_core": 0, "in_the_perfect_crystal": -1}, "binding_energy_eV": {"r²SCAN": 1.22, "HSE06": 1.34, "dielectric-dependent r²SCAN hybrid": 1.37}, "agreement": "All find attraction. They span 0.15 eV, or 11% of their mean size.", "by_charge": {"+3": {"r²SCAN at the core": "leaves holes in a band", "r²SCAN in the perfect crystal": "leaves holes in a band"}, "+1": {"r²SCAN at the core": "4 O at 2.07–2.18 Å, 0.0 μB", "r²SCAN in the perfect crystal": "4 O at 2.17–2.23 Å, 2.0 μB", "binding_eV": {"r²SCAN": 1.42, "HSE06": 1.96}}, "0": {"r²SCAN at the core": "5 O at 2.19–2.68 Å, 1.0 μB", "r²SCAN in the perfect crystal": "4 O at 2.12–2.30 Å, 1.0 μB", "binding_eV": {"r²SCAN": 1.34, "HSE06": 1.48}}, "−1": {"r²SCAN at the core": "4 O + 1 Zn at 2.29–2.62 Å, 0.0 μB", "r²SCAN in the perfect crystal": "4 O at 2.29–2.30 Å, 0.0 μB", "binding_eV": {"r²SCAN": 1.25, "HSE06": 1.24}}}, "charge_levels": {"about": "Transitions between the charges that count, in eV above the perfect crystal's valence edge, so with no shallow, hydrogen-like ones. HSE06 has only the charges that r²SCAN makes stable, or nearly so, in or near its gap, at the core or in the crystal. The core's are given only within the window in which the clean core stays neutral, as judged by the clean array's bands and by opening or forming a bond to trap two carriers, with like trials of one.", "r²SCAN": {"crystal's_gap": 1.26, "in_the_perfect_crystal": {"0/−1": 0.5}, "window": [0.18, 1.19], "at_the_core": {"0/−1": 0.6}, "binding_eV_with_the_Fermi_level_at_the_window's_ends": [1.34, 1.25]}, "HSE06": {"crystal's_gap": 2.54, "in_the_perfect_crystal": {"+1/0": 0.01, "0/−1": 1.13}, "window": [0.21, 2.45], "at_the_core": {"+1/0": 0.49, "0/−1": 1.37}, "binding_eV_with_the_Fermi_level_at_the_window's_ends": [1.76, 1.24]}}, "by_place": {"about": "r²SCAN's binding at each unlike place that it relaxed, with the charge −1 there and in the perfect crystal. It leaves out 1 where the defect didn't hold that charge or the other dislocation changed, which may be lower.", "columns": ["x from the core's middle (Å)", "y", "the clean site's volume (% over the crystal's)", "nearest atoms", "binding (eV)"], "rows": [[-0.2, 2.2, 6.0, "4 O + 1 Zn at 2.29–2.62 Å", 1.25], [-0.2, -0.2, 4.4, "3 O + 5 Zn at 2.29–2.80 Å", 1.15], [1.4, 1.8, 3.1, "5 O at 2.36–2.53 Å", 0.94], [13.5, 3.0, 0.4, "4 O at 2.29–2.34 Å", 0.16, "between the dislocations"], [1.2, -1.6, -6.5, "4 O at 2.16–2.38 Å", -0.05]]}, "structures_in_r²SCAN": {"about": "Of the main states. Atoms are given in Å from the guest, with z along the line, and at the core y normal to {1-100}. The crystal's nearest neighbours are 1.97 Å apart. A Löwdin charge depends on its basis, and suits only a comparison of the two places.", "clean_core": {"period_ang": 5.21, "in_5.21_ang_of_line": {"rings_of_3_4_5_or_7_atoms": {}, "atoms_without_their_four_usual_neighbours": {"O bonded to 3 Zn": 1, "Zn bonded to 3 O": 1}}, "shortest_and_longest_bonds_ang": {"Zn–O": [1.86, 2.1]}, "least_and_greatest_bond_angle_deg": [86, 135]}, "at_the_core": {"ang_from_the_core's_middle": 2.0, "side": "away from the extra half-plane (stretched)", "clean_site's_Voronoi_volume_percent_over_the_crystal's": 3.1, "clean_site's_neighbours": {"O": 4}, "electron's_potential_energy_at_the_clean_site_over_the_far_atoms'_eV": -0.17, "nearest_atoms": "5 O at 2.19–2.68 Å", "ang_off_its_site": 0.34, "host_atoms_that_moved_over_0.3_bonds": 0, "Lowdin_charge_e": 0.96, "moment_added_to_the_cell_muB": 1.0, "guest's_Hirshfeld_moment_muB": 0.39, "atoms": ["Ag 0.00 0.00 0.00", "O 1.37 -1.65 -0.44", "O -1.38 -1.65 -0.44", "O -1.89 1.19 -0.34", "O 1.90 1.20 -0.34", "O 0.01 0.04 2.68", "Zn 0.00 -2.88 0.25", "O 0.01 0.02 -2.92", "Zn -1.80 1.14 -2.32", "Zn 1.81 1.15 -2.32", "Zn 1.31 -1.64 -2.39", "Zn -1.32 -1.67 -2.38", "Zn -1.72 3.03 0.32", "Zn 1.74 3.03 0.32"]}, "in_the_perfect_crystal": {"nearest_atoms": "4 O at 2.29–2.30 Å", "ang_off_its_site": 0.03, "host_atoms_that_moved_over_0.3_bonds": 0, "Lowdin_charge_e": 0.65, "moment_added_to_the_cell_muB": 0.0, "charge_correction_eV": 0.06, "atoms": ["Ag 0.00 0.00 0.00", "O 0.00 0.00 2.29", "O 0.00 2.15 -0.81", "O -1.86 -1.08 -0.81", "O 1.87 -1.08 -0.81", "Zn -1.65 -0.95 2.56", "Zn 0.00 1.90 2.56", "Zn 1.65 -0.95 2.56", "Zn -3.26 0.00 -0.06", "Zn -1.63 2.82 -0.06", "Zn -1.63 -2.82 -0.06", "Zn 1.63 2.82 -0.06", "Zn 3.26 0.00 -0.06", "Zn 1.63 -2.82 -0.06", "Zn -1.61 -0.93 -2.71", "Zn 0.00 1.86 -2.71", "Zn 1.62 -0.93 -2.71", "O 0.00 0.00 -3.35"]}}, "run_times": ["r²SCAN relaxation of the host alone in the dipole's cell, with a search for lower electronic states, in our DFT code (680 atoms): 58 s on one H100.", "a search of a defect's sites and shapes, with the learned potential PET-MAD, 2 runs (672 to 680 atoms): 183 to 205 s each on 16 vCPUs (AMD EPYC, Intel Xeon).", "r²SCAN relaxation of the defect in the dipole's cell, with a search for lower electronic states, in our DFT code, 19 runs (680 atoms): 54 to 310 s each on one H100.", "relaxations with a learned potential, and not DFT, 8 runs (672 to 680 atoms): 4 to 17 s each on one shared H100.", "r²SCAN relaxation of the host after the guest has left, in the dipole's cell, with a search for lower electronic states, in our DFT code, 2 runs (680 atoms): 43 s each on one H100.", "HSE06 single point of the defect in the dipole's cell, with a search for lower electronic states, in our DFT code, 3 runs (680 atoms): 91 to 108 s each on one H100.", "HSE06 single point of the host alone in the dipole's cell, with a search for lower electronic states, in our DFT code (680 atoms): 89 s on one H100.", "r²SCAN relaxation of carriers that the clean core traps, in the dipole's cell, with a search for lower electronic states, in our DFT code, 9 runs (680 atoms): 41 to 124 s each on one H100.", "dielectric-dependent r²SCAN hybrid single point of the defect in the dipole's cell, with a search for lower electronic states, in our DFT code (680 atoms): 132 s on one H100.", "dielectric-dependent r²SCAN hybrid single point of the host alone in the dipole's cell, with a search for lower electronic states, in our DFT code (680 atoms): 114 s on one H100.", "r²SCAN relaxation of the host alone in the perfect supercell, with a search for lower electronic states, in our DFT code (672 atoms): 620 s on 32 vCPUs (AMD EPYC).", "r²SCAN relaxation of the defect in the perfect supercell, with a search for lower electronic states, in our DFT code, 10 runs (672 atoms): 51 to 352 s each on one H100.", "HSE06 single point of the defect in the perfect supercell, with a search for lower electronic states, in our DFT code, 3 runs (672 atoms): 88 to 278 s each on one H100.", "HSE06 single point of the host alone in the perfect supercell, with a search for lower electronic states, in our DFT code (672 atoms): 86 s on one H200.", "dielectric-dependent r²SCAN hybrid single point of the defect in the perfect supercell, with a search for lower electronic states, in our DFT code (672 atoms): 111 s on one H100.", "dielectric-dependent r²SCAN hybrid single point of the host alone in the perfect supercell, with a search for lower electronic states, in our DFT code (672 atoms): 106 s on one H200."]}